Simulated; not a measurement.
{"formula": "CuZnP4O12", "space_group": "C2/c", "property": "relaxed structure and formation energy", "method": {"name": "r²SCAN", "program": "dft", "known_error": "On oxides and halides in our tests, it missed measured formation enthalpies by 0.07 eV per atom and volumes by 1% on average. Its competing phases and elements may have used any of our builds. Put on one zero, their energies agreed within 0.13 meV per atom in nine of ten, but about one magnetic run in fifty ended in another state."}, "notes": ["The hull is built from a list of measured and predicted phases of these elements, in the same method. Most of those were relaxed by a learned potential and then loosely by DFT, which in a few left the potential's cell as it was.", "In our tests the cohesive energies of 22 transition metals missed by 0.4 eV per atom on average, and a compound carries its elements' errors in proportion.", "A label such as P1 counts that element's sites, in the structure's order.", "The formation energy is relative to fcc Cu, hcp Zn, black P (measured enthalpies usually start from red P or else from white P, which lies higher) and O₂ molecules.", "Our list of phases has no other structure of this formula, so none was compared.", "The relaxed crystal is itself among the listed phases, one from the Materials Project.", "r²SCAN can choose the wrong magnetic order, or give one to a crystal that really has none."], "caution": "Some of these results are doubtful; see the notes after them.", "values": {"formation_energy_eV_per_atom": -2.088, "energy_above_hull_meV_per_atom": 8, "cohesive_energy_eV_per_atom": 5.03, "band_gap_eV": 1.32, "gap_is_direct": true, "least_direct_gap_eV": 1.32, "density_g_per_cm3": 3.5, "volume_Å3_per_atom": 11.71, "magnetic_order": "antiferromagnetic", "kind_of_order_is_decided_in_this_method": true, "net_moment_μB_per_formula_unit": 0.0, "dimensions_of_bonding": 3, "is_polar": false, "nearest_neighbours_Å": {"P–O": 1.47, "Cu–O": 1.96, "Zn–O": 1.98}, "neighbours": {"Cu": "6 O (2 at 1.96, 2 at 1.98 and 2 at 2.30 Å) [CuO₆ octahedron, uneven bonds, angles 82 to 98°]", "Zn": "6 O (2 at 1.98, 2 at 2.07 and 2 at 2.26 Å) [ZnO₆ octahedron, uneven bonds, angles 82 to 99°]", "P1 and P2": "4 O at 1.47 to 1.61 Å", "O1": "1 P at 1.47 Å and 1 Zn at 1.98 Å (P–O–Zn 153°)", "O2": "1 P at 1.50 Å, 1 Zn at 2.07 Å and 1 Cu at 2.30 Å", "O3 and O4": "2 P at 1.59 to 1.61 Å (135 to 136° apart)", "O5": "1 P at 1.51 Å, 1 Cu at 1.98 Å (P–O–Cu 122°) and 1 Zn at 2.26 Å", "O6": "1 P at 1.47 Å and 1 Cu at 1.96 Å (P–O–Cu 158°)"}, "shortest_distances_of_other_pairs_Å": {"Cu–Zn": 3.24}, "lowest_mixture_of_other_formulas": [{"formula": "CuP2O6", "space_group": "C2/c", "share_of_atoms": 0.5, "formation_energy_eV_per_atom": -1.973, "structure_is_from": "the Materials Project"}, {"formula": "ZnP2O6", "space_group": "C2/c", "share_of_atoms": 0.5, "formation_energy_eV_per_atom": -2.219, "structure_is_from": "the Materials Project"}], "energy_above_that_mixture_meV_per_atom": 8}, "structure": {"cell": {"a": 12.212, "b": 8.182, "c": 9.649, "beta": 118.97}, "sites": [["Cu", "4c", 0.25, 0.25, 0], ["Zn", "4e", 0, 0.5563, 0.25], ["P", "8f", 0.0092, 0.2371, 0.474], ["P", "8f", 0.1954, 0.0009, 0.6945], ["O", "8f", 0.0402, 0.3827, 0.4108], ["O", "8f", 0.0377, 0.2546, 0.9091], ["O", "8f", 0.0884, 0.126, 0.1709], ["O", "8f", 0.1307, 0.1222, 0.5478], ["O", "8f", 0.2056, 0.4129, 0.8285], ["O", "8f", 0.2389, 0.0818, 0.8488]], "relaxed_in": "r²SCAN", "before_relaxation": {"source": "a calculated one from the Materials Project", "space_group": "C2/c", "cell": {"a": 11.935, "b": 8.36, "c": 10.03, "beta": 118.37}, "sites": [["Cu", "4c", 0.25, 0.25, 0], ["Zn", "4e", 0, 0.5506, 0.25], ["P", "8f", 0.0079, 0.2383, 0.4783], ["P", "8f", 0.1946, 0.0085, 0.6984], ["O", "8f", 0.0289, 0.3797, 0.4049], ["O", "8f", 0.0503, 0.2605, 0.9164], ["O", "8f", 0.0745, 0.1082, 0.1548], ["O", "8f", 0.1427, 0.1481, 0.5718], ["O", "8f", 0.2058, 0.417, 0.825], ["O", "8f", 0.236, 0.0723, 0.8528]]}}, "notes_on_the_results": {"notes": ["DFT reaches this structure both by itself and after a learned potential has taken the relaxation's first steps. No distortion of lower symmetry was looked for, except any that an order of spins or orbitals brings, so the crystal may be unstable against one.", "Through its 6 O, Cu shares edges with 2 Zn, and corners with 6 P. Through its 6 O, Zn shares edges with 2 Cu, and corners with 6 P. Through its 4 O, P1 shares corners with 1 Cu, 2 Zn and 2 P (P–O–P 135 to 136°). Through its 4 O, P2 shares corners with 2 Cu, 1 Zn and 2 P (P–O–P 135 to 136°).", "The band gap is direct, at the zone-boundary point k = (0.5, 0.5, −0.5). Here k is in the reciprocal axes of the conventional cell.", "Without a U, the gap in r²SCAN of a compound with moments on an open d shell can be several times too narrow."]}, "run_times": {"relaxation_and_ground_state": ["The learned potential PET-MAD, first guess at the structure, which DFT may not use (36 atoms): 18 s on 4 vCPUs (AMD EPYC).", "r²SCAN single point, 16 runs: from 10 s (36 atoms, 48 k-points, light settings) to 36 s (72 atoms, 30 k-points, spin-polarised, light settings) on 16 vCPUs (AMD EPYC), summing to 6.0 min.", "r²SCAN relaxation, 4 runs (36 atoms, spin-polarised): from 18 s (48 k-points, 2 steps) to 50 s (48 k-points, 9 steps) on 16 vCPUs (AMD EPYC), summing to 2.0 min.", "r²SCAN single point with band energies, 2 runs (36 atoms, 100 k-points, spin-polarised): 65 s (bands at 93 k-points) and 89 s (bands at 125 k-points) on 16 vCPUs (AMD EPYC).", "Together these used 2.8 vCPU-hours."]}}